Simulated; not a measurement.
{"formula": "Sr3Sc2O5Cl2", "space_group": "I4/mmm", "property": "refractive index and optical absorption", "method": {"name": "r²SCAN by independent particles, moved to HSE06's gap, without excitons, local fields, phonons or spin–orbit coupling", "program": "dft", "known_error": "In our tests on 54 crystals with direct gaps over 1.2 eV, it missed the refractive index measured below the gap by 3% on average, while Abbe numbers were about a quarter too high, and absorption near the edge was often only half the measured."}, "notes": ["The remaining notes are on the crystal's structure and ground state.", "The gap in r²SCAN is typically 20 to 30% too narrow, by our tests."], "values": {"refractive_index_at_long_wavelengths": 1.86, "electronic_permittivity": 3.44, "refractive_index_at_589_nm": 1.88, "refractive_index_at_589_nm_by_polarisation": {"across c": 1.89, "along c": 1.88}, "birefringence_at_long_wavelengths": 0.011, "birefringence_at_589_nm": 0.012, "abbe_number": 45, "onset_of_direct_absorption_at_1_per_μm_eV": 6.07, "onset_above_band_gap_eV": 0.29, "onset_of_direct_absorption_at_10_per_μm_eV": 6.42, "direct_absorption_at_589_nm_per_μm": 0, "efficiency_of_an_ideal_solar_cell_0.5_μm_thick_by_direct_absorption_percent": 0.0}, "structure": {"cell": {"a": 4.109, "c": 23.638}, "sites": [["Sr", "2a", 0, 0, 0], ["Sr", "4e", 0, 0, 0.1585], ["Sc", "4e", 0, 0, 0.4167], ["O", "2b", 0, 0, 0.5], ["O", "8g", 0, 0.5, 0.0942], ["Cl", "4e", 0, 0, 0.2948]], "relaxed_in": "r²SCAN", "starting_structure": "a calculated one, made by putting other elements into a structure from the Materials Project or the Crystallography Open Database and relaxing it with the learned potential PET-OMat"}, "ground_state": {"method": "r²SCAN", "program": "dft", "energy_above_hull_meV_per_atom": 0, "magnetic_order": "none"}, "notes_on_the_results": {"notes": ["Every transition is moved up by 1.22 eV, which makes the least direct gap 6.07 eV, as in HSE06. The band gap in HSE06 is 5.78 eV, and without phonons nothing is absorbed between the two.", "The transition across r²SCAN's least direct gap, at Γ, is allowed: its Kane energy 2|p|²/m is 2.44 eV, as a mean over polarisations (3.7 across c and 0.00 along c). That is summed over the 2 transitions within about 0.03 eV of the lowest.", "Some polarisation reaches 1 per μm at 6.07 eV, and at 6.81 eV all of them do, a spread of 0.73 eV. By axis, it is first reached at 6.07 eV across c and 6.81 eV along c.", "Up to 13 eV, the mean ε₂, smoothed by 0.1 eV, has peaks of 5.2 at 7.8 eV, 5.3 at 9.3 eV and 5.8 at 10.2 eV.", "The onsets share the error of HSE06's gap. In our tests on crystals other than halides to which it gave 4 to 6 eV, HSE06 missed 14 measured band gaps by 0.4 eV on average, nearly always too narrow, and 28 edges of absorption by as much, either way."]}, "run_times": {"this_property": ["HSE06 single point with band energies (12 atoms, 25 k-points, bands at 3 k-points): 6 s on 16 vCPUs (AMD EPYC).", "r²SCAN single point with independent-particle optics (12 atoms, 100 k-points, 50-point k-mesh for the optics, 114 bands, k·p interpolation between the k-points): 58 s on 4 vCPUs (Intel Xeon).", "r²SCAN single point with independent-particle optics (12 atoms, 100 k-points, 1 k-point for the optics, 51 empty bands): 17 s on 4 vCPUs (Intel Xeon).", "Together these used 6.6 vCPU-minutes."]}}